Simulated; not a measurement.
{"series": "dissociative adsorption, as the site's atoms change (reaction: AsH₃(g) → AsH₂* + H*; crystal: Ge; face: (001)-2×1; cover of the other sites: H; site: the two atoms of one dimer)", "what_changes": "the site's atoms", "about": "These values are gathered from the members' own records, and the series may have further members that aren't given here. A pair of members is compared in the methods that have both. The methods disagree on it if two put it in opposite orders, each by more than any stated margin, and it's otherwise too close to tell if one is within that margin. Signs are counted likewise. A percentage is null where the mean size is within the margin. Agreement between methods doesn't show that they're right.", "quantities": [{"quantity": "the barrier from the lowest earlier minimum on the surface to the saddle, in eV", "methods_and_checks": ["Plane-wave PAW DFT on slabs in the DFT code, with no zero-point terms. A learned potential proposed the structures, r²SCAN+rVV10 converged them, and any other method is a single point on those. This sort of step missed our check against measurements. Against 3 measured activation energies of hydrides' and HCl's sticking on Si(001) and Ge(001), with zero-point terms added and the lowest of our mechanisms for each, r²SCAN+rVV10 was off by 0.33 eV on average (98% of their mean size), and too low in each. On the same structures the error was 0.26 eV (77%) in HSE06-D3(BJ), 0.21 eV (62%) in rev-vdW-DF2, 0.19 eV (57%) in RPBE. An apparent activation energy of sticking is only a rough measure of the saddle's energy from the gas. RPBE has no dispersion term, so can put a state that dispersion binds, as it does a large adsorbed molecule, far too high. The methods' agreement is therefore also counted without it. A value “on a cluster” is a hybrid's on the slab, corrected to the named method on a cluster that is cut from it, and so isn't independent of that hybrid's."], "members": [{"member": "at the two atoms of one dimer (bare Ge and bare Ge)", "r²SCAN+rVV10": 0.62, "HSE06-D3(BJ)": 0.7, "rev-vdW-DF2": 0.67, "RPBE": 0.67, "ωB97M-V on a cluster": 0.96}, {"member": "at the two atoms of one dimer (bare Ge and bare Sn)", "note": "Its own record lists a doubt. Its reaction energy is for the product in which AsH₂ goes to the Sn atom and H to the Ge atom, and its other values are for a path on which AsH₂ goes to the Ge atom and H to the Sn atom.", "r²SCAN+rVV10": 0.79, "HSE06-D3(BJ)": 0.92, "rev-vdW-DF2": 0.83, "RPBE": 0.81, "ωB97M-V on a cluster": 1.17}], "agreement": {"margin": 0.03, "all methods but RPBE and ωB97M-V on a cluster": {"on_each_member's_sign": {"agree": 2, "disagree": 0}, "on_each_pair's_order": {"agree": 1, "disagree": 0}}, "all methods": {"on_each_member's_sign": {"agree": 2, "disagree": 0}, "on_each_pair's_order": {"agree": 1, "disagree": 0}}, "HSE06-D3(BJ) against r²SCAN+rVV10": {"on_each_member's_sign": {"agree": 2, "disagree": 0}, "on_each_pair's_order": {"agree": 1, "disagree": 0}, "mean_difference": 0.105, "mean_absolute_difference_as_percent_of_the_mean_size": 14.9, "mean_absolute_difference_in_changes_between_members_as_percent_of_their_mean_size": 29.4}, "rev-vdW-DF2 against r²SCAN+rVV10": {"on_each_member's_sign": {"agree": 2, "disagree": 0}, "on_each_pair's_order": {"agree": 1, "disagree": 0}, "mean_difference": 0.045, "mean_absolute_difference_as_percent_of_the_mean_size": 6.4, "mean_absolute_difference_in_changes_between_members_as_percent_of_their_mean_size": 5.9}, "RPBE against r²SCAN+rVV10": {"on_each_member's_sign": {"agree": 2, "disagree": 0}, "on_each_pair's_order": {"agree": 1, "disagree": 0}, "mean_difference": 0.035, "mean_absolute_difference_as_percent_of_the_mean_size": 5.0, "mean_absolute_difference_in_changes_between_members_as_percent_of_their_mean_size": 17.6}, "ωB97M-V on a cluster against r²SCAN+rVV10": {"on_each_member's_sign": {"agree": 2, "disagree": 0}, "on_each_pair's_order": {"agree": 1, "disagree": 0}, "mean_difference": 0.36, "mean_absolute_difference_as_percent_of_the_mean_size": 51.1, "mean_absolute_difference_in_changes_between_members_as_percent_of_their_mean_size": 23.5}}}, {"quantity": "the largest rise on the whole way from the reactants to the products, any desorption included, in eV", "methods_and_checks": ["Plane-wave PAW DFT on slabs in the DFT code, with no zero-point terms. A learned potential proposed the structures, r²SCAN+rVV10 converged them, and any other method is a single point on those. This sort of step missed our check against measurements. Against 3 measured activation energies of hydrides' and HCl's sticking on Si(001) and Ge(001), with zero-point terms added and the lowest of our mechanisms for each, r²SCAN+rVV10 was off by 0.33 eV on average (98% of their mean size), and too low in each. On the same structures the error was 0.26 eV (77%) in HSE06-D3(BJ), 0.21 eV (62%) in rev-vdW-DF2, 0.19 eV (57%) in RPBE. An apparent activation energy of sticking is only a rough measure of the saddle's energy from the gas. RPBE has no dispersion term, so can put a state that dispersion binds, as it does a large adsorbed molecule, far too high. The methods' agreement is therefore also counted without it. A value “on a cluster” is a hybrid's on the slab, corrected to the named method on a cluster that is cut from it, and so isn't independent of that hybrid's."], "members": [{"member": "at the two atoms of one dimer (bare Ge and bare Ge)", "r²SCAN+rVV10": 0.62, "HSE06-D3(BJ)": 0.7, "rev-vdW-DF2": 0.67, "RPBE": 0.67, "ωB97M-V on a cluster": 0.96}, {"member": "at the two atoms of one dimer (bare Ge and bare Sn)", "note": "Its own record lists a doubt. Its reaction energy is for the product in which AsH₂ goes to the Sn atom and H to the Ge atom, and its other values are for a path on which AsH₂ goes to the Ge atom and H to the Sn atom.", "r²SCAN+rVV10": 0.79, "HSE06-D3(BJ)": 0.92, "rev-vdW-DF2": 0.83, "RPBE": 0.81, "ωB97M-V on a cluster": 1.17}], "agreement": {"margin": 0.03, "all methods but RPBE and ωB97M-V on a cluster": {"on_each_member's_sign": {"agree": 2, "disagree": 0}, "on_each_pair's_order": {"agree": 1, "disagree": 0}}, "all methods": {"on_each_member's_sign": {"agree": 2, "disagree": 0}, "on_each_pair's_order": {"agree": 1, "disagree": 0}}, "HSE06-D3(BJ) against r²SCAN+rVV10": {"on_each_member's_sign": {"agree": 2, "disagree": 0}, "on_each_pair's_order": {"agree": 1, "disagree": 0}, "mean_difference": 0.105, "mean_absolute_difference_as_percent_of_the_mean_size": 14.9, "mean_absolute_difference_in_changes_between_members_as_percent_of_their_mean_size": 29.4}, "rev-vdW-DF2 against r²SCAN+rVV10": {"on_each_member's_sign": {"agree": 2, "disagree": 0}, "on_each_pair's_order": {"agree": 1, "disagree": 0}, "mean_difference": 0.045, "mean_absolute_difference_as_percent_of_the_mean_size": 6.4, "mean_absolute_difference_in_changes_between_members_as_percent_of_their_mean_size": 5.9}, "RPBE against r²SCAN+rVV10": {"on_each_member's_sign": {"agree": 2, "disagree": 0}, "on_each_pair's_order": {"agree": 1, "disagree": 0}, "mean_difference": 0.035, "mean_absolute_difference_as_percent_of_the_mean_size": 5.0, "mean_absolute_difference_in_changes_between_members_as_percent_of_their_mean_size": 17.6}, "ωB97M-V on a cluster against r²SCAN+rVV10": {"on_each_member's_sign": {"agree": 2, "disagree": 0}, "on_each_pair's_order": {"agree": 1, "disagree": 0}, "mean_difference": 0.36, "mean_absolute_difference_as_percent_of_the_mean_size": 51.1, "mean_absolute_difference_in_changes_between_members_as_percent_of_their_mean_size": 23.5}}}, {"quantity": "the saddle's energy from the gas, in eV", "methods_and_checks": ["Plane-wave PAW DFT on slabs in the DFT code, with no zero-point terms. A learned potential proposed the structures, r²SCAN+rVV10 converged them, and any other method is a single point on those. This sort of step missed our check against measurements. Against 3 measured activation energies of hydrides' and HCl's sticking on Si(001) and Ge(001), with zero-point terms added and the lowest of our mechanisms for each, r²SCAN+rVV10 was off by 0.33 eV on average (98% of their mean size), and too low in each. On the same structures the error was 0.26 eV (77%) in HSE06-D3(BJ), 0.21 eV (62%) in rev-vdW-DF2, 0.19 eV (57%) in RPBE. An apparent activation energy of sticking is only a rough measure of the saddle's energy from the gas. RPBE has no dispersion term, so can put a state that dispersion binds, as it does a large adsorbed molecule, far too high. The methods' agreement is therefore also counted without it. A value “on a cluster” is a hybrid's on the slab, corrected to the named method on a cluster that is cut from it, and so isn't independent of that hybrid's."], "members": [{"member": "at the two atoms of one dimer (bare Ge and bare Ge)", "r²SCAN+rVV10": -0.12, "HSE06-D3(BJ)": -0.2, "rev-vdW-DF2": 0.06, "RPBE": 0.45, "ωB97M-V on a cluster": 0.13}, {"member": "at the two atoms of one dimer (bare Ge and bare Sn)", "note": "Its own record lists a doubt. Its reaction energy is for the product in which AsH₂ goes to the Sn atom and H to the Ge atom, and its other values are for a path on which AsH₂ goes to the Ge atom and H to the Sn atom.", "r²SCAN+rVV10": -0.01, "HSE06-D3(BJ)": -0.03, "rev-vdW-DF2": 0.19, "RPBE": 0.59, "ωB97M-V on a cluster": 0.3}], "agreement": {"margin": 0.03, "all methods but RPBE and ωB97M-V on a cluster": {"on_each_member's_sign": {"agree": 0, "disagree": 1, "too_close_to_tell": 1}, "on_each_pair's_order": {"agree": 1, "disagree": 0}}, "all methods": {"on_each_member's_sign": {"agree": 0, "disagree": 1, "too_close_to_tell": 1}, "on_each_pair's_order": {"agree": 1, "disagree": 0}}, "HSE06-D3(BJ) against r²SCAN+rVV10": {"on_each_member's_sign": {"agree": 1, "disagree": 0, "too_close_to_tell": 1}, "on_each_pair's_order": {"agree": 1, "disagree": 0}, "mean_difference": -0.05, "mean_absolute_difference_as_percent_of_the_mean_size": 76.9, "mean_absolute_difference_in_changes_between_members_as_percent_of_their_mean_size": 54.5}, "rev-vdW-DF2 against r²SCAN+rVV10": {"on_each_member's_sign": {"agree": 0, "disagree": 1, "too_close_to_tell": 1}, "on_each_pair's_order": {"agree": 1, "disagree": 0}, "mean_difference": 0.19, "mean_absolute_difference_as_percent_of_the_mean_size": 292.3, "mean_absolute_difference_in_changes_between_members_as_percent_of_their_mean_size": 18.2}, "RPBE against r²SCAN+rVV10": {"on_each_member's_sign": {"agree": 0, "disagree": 1, "too_close_to_tell": 1}, "on_each_pair's_order": {"agree": 1, "disagree": 0}, "mean_difference": 0.585, "mean_absolute_difference_as_percent_of_the_mean_size": 900.0, "mean_absolute_difference_in_changes_between_members_as_percent_of_their_mean_size": 27.3}, "ωB97M-V on a cluster against r²SCAN+rVV10": {"on_each_member's_sign": {"agree": 0, "disagree": 1, "too_close_to_tell": 1}, "on_each_pair's_order": {"agree": 1, "disagree": 0}, "mean_difference": 0.28, "mean_absolute_difference_as_percent_of_the_mean_size": 430.8, "mean_absolute_difference_in_changes_between_members_as_percent_of_their_mean_size": 54.5}}}, {"quantity": "the adsorption energy, in eV", "methods_and_checks": ["Plane-wave PAW DFT on slabs in the DFT code, with no zero-point terms. A learned potential proposed the structures, r²SCAN+rVV10 converged them, and any other method is a single point on those. This sort of step missed our check against measurements. Against 3 measured activation energies of hydrides' and HCl's sticking on Si(001) and Ge(001), with zero-point terms added and the lowest of our mechanisms for each, r²SCAN+rVV10 was off by 0.33 eV on average (98% of their mean size), and too low in each. On the same structures the error was 0.26 eV (77%) in HSE06-D3(BJ), 0.21 eV (62%) in rev-vdW-DF2, 0.19 eV (57%) in RPBE. An apparent activation energy of sticking is only a rough measure of the saddle's energy from the gas. RPBE has no dispersion term, so can put a state that dispersion binds, as it does a large adsorbed molecule, far too high. The methods' agreement is therefore also counted without it. A value “on a cluster” is a hybrid's on the slab, corrected to the named method on a cluster that is cut from it, and so isn't independent of that hybrid's."], "members": [{"member": "at the two atoms of one dimer (bare Ge and bare Ge)", "r²SCAN+rVV10": -0.74, "HSE06-D3(BJ)": -0.9, "rev-vdW-DF2": -0.61, "RPBE": -0.22, "ωB97M-V on a cluster": -0.83}, {"member": "at the two atoms of one dimer (bare Ge and bare Sn)", "note": "Its own record lists a doubt. Its reaction energy is for the product in which AsH₂ goes to the Sn atom and H to the Ge atom, and its other values are for a path on which AsH₂ goes to the Ge atom and H to the Sn atom.", "r²SCAN+rVV10": -0.79, "HSE06-D3(BJ)": -0.95, "rev-vdW-DF2": -0.63, "RPBE": -0.21, "ωB97M-V on a cluster": -0.87}], "agreement": {"margin": 0.03, "all methods but RPBE and ωB97M-V on a cluster": {"on_each_member's_sign": {"agree": 2, "disagree": 0}, "on_each_pair's_order": {"agree": 0, "disagree": 0, "too_close_to_tell": 1}}, "all methods": {"on_each_member's_sign": {"agree": 2, "disagree": 0}, "on_each_pair's_order": {"agree": 0, "disagree": 0, "too_close_to_tell": 1}}, "HSE06-D3(BJ) against r²SCAN+rVV10": {"on_each_member's_sign": {"agree": 2, "disagree": 0}, "on_each_pair's_order": {"agree": 1, "disagree": 0}, "mean_difference": -0.16, "mean_absolute_difference_as_percent_of_the_mean_size": 20.9, "mean_absolute_difference_in_changes_between_members_as_percent_of_their_mean_size": 0.0}, "rev-vdW-DF2 against r²SCAN+rVV10": {"on_each_member's_sign": {"agree": 2, "disagree": 0}, "on_each_pair's_order": {"agree": 0, "disagree": 0, "too_close_to_tell": 1}, "mean_difference": 0.145, "mean_absolute_difference_as_percent_of_the_mean_size": 19.0, "mean_absolute_difference_in_changes_between_members_as_percent_of_their_mean_size": 60.0}, "RPBE against r²SCAN+rVV10": {"on_each_member's_sign": {"agree": 2, "disagree": 0}, "on_each_pair's_order": {"agree": 0, "disagree": 0, "too_close_to_tell": 1}, "mean_difference": 0.55, "mean_absolute_difference_as_percent_of_the_mean_size": 71.9, "mean_absolute_difference_in_changes_between_members_as_percent_of_their_mean_size": 120.0}, "ωB97M-V on a cluster against r²SCAN+rVV10": {"on_each_member's_sign": {"agree": 2, "disagree": 0}, "on_each_pair's_order": {"agree": 1, "disagree": 0}, "mean_difference": -0.085, "mean_absolute_difference_as_percent_of_the_mean_size": 11.1, "mean_absolute_difference_in_changes_between_members_as_percent_of_their_mean_size": 20.0}}}, {"quantity": "the reaction energy, in eV", "methods_and_checks": ["Plane-wave PAW DFT on slabs in the DFT code, with no zero-point terms. A learned potential proposed the structures, r²SCAN+rVV10 converged them, and any other method is a single point on those. This sort of step missed our check against measurements. Against 3 measured activation energies of hydrides' and HCl's sticking on Si(001) and Ge(001), with zero-point terms added and the lowest of our mechanisms for each, r²SCAN+rVV10 was off by 0.33 eV on average (98% of their mean size), and too low in each. On the same structures the error was 0.26 eV (77%) in HSE06-D3(BJ), 0.21 eV (62%) in rev-vdW-DF2, 0.19 eV (57%) in RPBE. An apparent activation energy of sticking is only a rough measure of the saddle's energy from the gas. RPBE has no dispersion term, so can put a state that dispersion binds, as it does a large adsorbed molecule, far too high. The methods' agreement is therefore also counted without it. A value “on a cluster” is a hybrid's on the slab, corrected to the named method on a cluster that is cut from it, and so isn't independent of that hybrid's."], "members": [{"member": "at the two atoms of one dimer (bare Ge and bare Ge)", "r²SCAN+rVV10": -1.92, "HSE06-D3(BJ)": -2.02, "rev-vdW-DF2": -1.54, "RPBE": -1.18, "ωB97M-V on a cluster": -2.01}, {"member": "at the two atoms of one dimer (bare Ge and bare Sn)", "note": "Its own record lists a doubt. Its reaction energy is for the product in which AsH₂ goes to the Sn atom and H to the Ge atom, and its other values are for a path on which AsH₂ goes to the Ge atom and H to the Sn atom.", "r²SCAN+rVV10": -1.7, "HSE06-D3(BJ)": -1.78, "rev-vdW-DF2": -1.31, "RPBE": -1.0}], "agreement": {"margin": 0.03, "all methods but RPBE and ωB97M-V on a cluster": {"on_each_member's_sign": {"agree": 2, "disagree": 0}, "on_each_pair's_order": {"agree": 1, "disagree": 0}}, "all methods": {"on_each_member's_sign": {"agree": 2, "disagree": 0}, "on_each_pair's_order": {"agree": 1, "disagree": 0}}, "HSE06-D3(BJ) against r²SCAN+rVV10": {"on_each_member's_sign": {"agree": 2, "disagree": 0}, "on_each_pair's_order": {"agree": 1, "disagree": 0}, "mean_difference": -0.09, "mean_absolute_difference_as_percent_of_the_mean_size": 5.0, "mean_absolute_difference_in_changes_between_members_as_percent_of_their_mean_size": 9.1}, "rev-vdW-DF2 against r²SCAN+rVV10": {"on_each_member's_sign": {"agree": 2, "disagree": 0}, "on_each_pair's_order": {"agree": 1, "disagree": 0}, "mean_difference": 0.385, "mean_absolute_difference_as_percent_of_the_mean_size": 21.3, "mean_absolute_difference_in_changes_between_members_as_percent_of_their_mean_size": 4.5}, "RPBE against r²SCAN+rVV10": {"on_each_member's_sign": {"agree": 2, "disagree": 0}, "on_each_pair's_order": {"agree": 1, "disagree": 0}, "mean_difference": 0.72, "mean_absolute_difference_as_percent_of_the_mean_size": 39.8, "mean_absolute_difference_in_changes_between_members_as_percent_of_their_mean_size": 18.2}}}]}